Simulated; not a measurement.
{"step": "HCN* → CN* + H*", "face": "NiSi₂(111)", "about": "Part of a network of reactions for the thermal atomic layer deposition of NiSi2 on itself. The slab was cut from the crystal at rev-vdW-DF2's lattice (a = 5.437 Å), and is 10.9 Å thick, with its lowest 50% of atoms held and Si outermost. In rev-vdW-DF2 it had the lowest surface energy of 18 endings of 9 low-index faces that aren't polar, each in its smallest cell, at chemical potentials midway between those of the film's equilibria with its two neighbouring solids. In rev-vdW-DF2's tests of this slab with Cl, CO and an adatom, a finer k-mesh than the energies' moved an energy of adsorption by up to 0.02 eV (2.5%), a wider cell (where the site was the same) by 0.009 eV (1.1%), and more held layers by 0.01 eV (1.2%), where the percentages are of those energies' mean size.", "method": "Plane-wave PAW DFT in our DFT code. rev-vdW-DF2 made the structures and vibrations, from starts that learned potentials proposed, and r²SCAN+rVV10, optB88-vdW and RPBE are single points on those structures. optB88-vdW is close kin to rev-vdW-DF2, so their agreement shows little, and RPBE has no dispersion, so it binds large fragments too weakly. A star marks what is adsorbed. Each fragment is alone in its cell on a clean face, where a film that grows is crowded and rough. Energies are electronic, with no zero-point energy unless they say so. The slab is Ni36Si72, with its lowest 54 atoms held, in a cell of 1.15 nm² by 27.5 Å, with a dipole correction. Its k-mesh is 2×2 shifted for structures and 3×3 shifted for energies, which are extrapolated from a Gaussian smearing of 0.2 eV. Each energy had a search for lower electronic states. rev-vdW-DF2's also tested for a magnet, and the other methods have spin only where it found one. Wavenumbers are with the slab held still, so by the reduced mass the stretch of a bond to one of its atoms is too low, by up to about half where that atom is much the lighter. Reactants and products are each at their lowest found, and apart, from runs that aren't among those timed here. Free molecules and solids were relaxed in rev-vdW-DF2 too, in cells and meshes of their own, and each method has one cutoff for them and the slab. Atoms count as bonded within 1.22 times the sum of their covalent radii plus 0.1 Å, and hollows of different stacking aren't told apart.", "search": "The learned potential PET-MAD began 18 scans and 40 guesses with the bonds half made, and refined the lowest, which it also tried at 24 other places. Another learned potential climbed from 32 copies of the lowest tops. DFT tried 3 of the lowest paths, and a lower one may exist. Moves between sites and conformers are taken to be faster than the step. One calculator jumped between all these structures, which is the likely cause of any warning on its trajectory's energy.", "known_errors": ["Against 15 barriers of small molecules on Ru, Rh, Ir and NiAl, derived from measurements (three are those of functionals that match molecular beams, one of them RPBE), the mean absolute error was 0.41 eV (46% of the mean size) in rev-vdW-DF2, 0.50 (55%) in r²SCAN+rVV10, 0.35 (39%) in optB88-vdW and 0.16 (18%) in RPBE. On average rev-vdW-DF2 put the 7 from the gas 0.56 eV (77%) too low, the 5 splittings on the surface 0.29 eV (31%) too low and the 3 recombinations 0.28 eV (22%) too high. In rev-vdW-DF2, 29 differences between them of over 0.2 eV (0.87 on average) were 58% off, and 86% had the right sign. So rev-vdW-DF2 missed our pass mark (0.2 eV and 25%, with differences under 50% off and 85% right in sign). RPBE met it. Trends between faces are barely tested. No measured case had a halogen, a precursor or a large ligand, or was on Mo or a silicide.", "A random 162 steps were searched again on PET-MAD alone, about three times as hard and from another seed. In rev-vdW-DF2 its top was over 0.1 eV lower (about 14% of a typical barrier) in 24, and that much higher in 11. Only 10 of the lower ones were converged saddles that lead to the products, and those were at most 0.5 eV lower.", "As a test of the program alone, VASP made r²SCAN+rVV10 single points on the same structures for 1099 steps of smaller fragments without spin. Its barriers differed from our DFT code's by a mean 0.004 eV (0.6% of their mean size), and by at most 0.03."], "outcome": "The top is a saddle that was converged on DFT's forces, with a negative curvature along its mode. DFT relaxations from its two sides gave the structures before and after it. Those could stop at 0.05 eV/Å, so either may be a shelf and no true minimum.", "top_above_the_reactants_eV": {"rev-vdW-DF2": 0.82, "r²SCAN+rVV10": 0.77, "optB88-vdW": 0.82, "RPBE": 0.78, "range": "0.05 eV, 6% of their mean size (0.05 eV without RPBE)"}, "top_above_the_free_molecule_eV": {"rev-vdW-DF2": -0.02, "r²SCAN+rVV10": -0.12, "optB88-vdW": -0.04, "RPBE": 0.45, "range": "0.57 eV, 362% of their mean size (0.10 eV without RPBE)", "signs": "differ, but only by RPBE's"}, "reaction_energy_eV": {"rev-vdW-DF2": -0.07, "r²SCAN+rVV10": -0.26, "optB88-vdW": -0.12, "RPBE": -0.26, "range": "0.19 eV, 107% of their mean size (0.19 eV without RPBE)", "signs": "agree"}, "rates": {"about": "By transition-state theory, at kT/h over the highest in free energy of the top and the two sides, with no tunnelling, diffusion or count of equivalent paths. Where two fragments meet, a constant is per site, and is to be multiplied by both coverages. The adsorbate's atoms vibrate harmonically on a rigid slab, with imaginary modes and those under 50 cm⁻¹ raised to that, which understates the entropy of what is loosely bound.", "°C": [200, 300, 400], "forward": {"rev-vdW-DF2_zero_point_change_to_the_top_eV": -0.17, "rev-vdW-DF2_prefactor_over_the_top_at_300_°C_per_s": "2.6e+13", "log10_rate_constant_per_s": {"rev-vdW-DF2": [6.5, 7.8, 8.7], "r²SCAN+rVV10": [7.0, 8.2, 9.1], "optB88-vdW": [6.4, 7.7, 8.7], "RPBE": [6.8, 8.0, 8.9], "range": [0.6, 0.5, 0.4], "range_without_RPBE": [0.6, 0.5, 0.4]}}, "backward": {"rev-vdW-DF2_zero_point_change_to_the_top_eV": -0.07, "rev-vdW-DF2_prefactor_over_the_top_at_300_°C_per_s": "1.3e+12", "log10_rate_constant_per_s": {"rev-vdW-DF2": [3.4, 4.9, 6.0], "r²SCAN+rVV10": [1.9, 3.7, 5.0], "optB88-vdW": [2.8, 4.4, 5.6], "RPBE": [1.7, 3.5, 4.8], "range": [1.7, 1.4, 1.2], "range_without_RPBE": [1.5, 1.2, 1.0]}}, "from_the_gas": {"about": "Of an ideal gas that is trapped at every collision, and then either leaves or takes this step, on 15 sites a nm².", "collisions_per_site_and_s_at_10_Pa": [16000.0, 14000.0, 13000.0], "log10_chance_per_collision": {"rev-vdW-DF2": [-2.0, -2.1, -2.2], "r²SCAN+rVV10": [-1.0, -1.3, -1.5], "optB88-vdW": [-1.8, -1.9, -2.0], "RPBE": [-7.0, -6.2, -5.7], "range": [6.0, 4.9, 4.2], "range_without_RPBE": [1.0, 0.8, 0.7]}}}, "in_rev-vdW-DF2": {"apart": {"HCN*": "C to 1 Si; N to 1 Si", "CN*": "C to 1 Si", "H*": "H to 1 Si"}, "along_the_path": {"before": {"eV_against_the_top_on_the_structures_mesh": -0.2, "parting_C1–H2_Å": 1.08, "bonded": "no bond to the slab"}, "top": {"eV_against_the_top_on_the_structures_mesh": 0.0, "parting_C1–H2_Å": 1.31, "bonded": "H to 1 Si; N to 1 Si"}, "after": {"eV_against_the_top_on_the_structures_mesh": -0.64, "parting_C1–H2_Å": 3.98, "bonded": "H to 1 Si; N to 1 Si"}}, "at_the_top": {"bonds_to_the_slab_Å": {"H2–Si(s)": [1.86], "N3–Si(s)": [1.81]}, "own_bonds_Å": {"C1–H2": 1.31, "C1–N3": 1.2}, "bader_charge_e": -0.78, "bader_charges_e": {"C1": 0.79, "H2": 0.03, "N3": -1.59}, "work_function_eV": {"clean": 4.74, "with_it": 4.99}, "largest_move_of_a_slab_atom_Å": 0.15, "wavenumbers_cm-1": "505i 93 191 268 398 428 793 1208 1833", "structure_Å": "C1 0.00 0.00 2.29; H2 0.76 0.93 1.75; N3 -0.35 -1.00 1.73; Si(s) 1.39 1.52 0.10; Si(s) -0.49 -1.67 0.05"}}, "notes": ["No barrier was sought between the gas and its adsorbed state."], "run_times": ["a search for a fragment's poses with the learned potential PET-MAD (111 atoms): 345 s on 16 vCPUs (AMD EPYC).", "a search for a step's saddles with the learned potential PET-MAD (111 atoms): 1,467 s on 16 vCPUs (AMD EPYC).", "rev-vdW-DF2 search for a saddle and its ends in our DFT code, with the learned potential PET-MAD choosing the steps (111 atoms): 939 s on 16 vCPUs (AMD EPYC).", "rev-vdW-DF2 relaxation of a slab in our DFT code (108 atoms): 33 s on 16 vCPUs (AMD EPYC).", "rev-vdW-DF2 single point on a slab in our DFT code, with a search for lower electronic states, 3 runs (108 to 111 atoms): 26 to 452 s each on 16 vCPUs (AMD EPYC).", "r²SCAN+rVV10 single point on a slab in our DFT code, with a search for lower electronic states, 2 runs (108 to 111 atoms): 128 to 167 s each on 16 vCPUs (AMD EPYC).", "optB88-vdW single point on a slab in our DFT code, with a search for lower electronic states, 2 runs (108 to 111 atoms): 47 to 64 s each on 16 vCPUs (AMD EPYC).", "RPBE single point on a slab in our DFT code, with a search for lower electronic states, 2 runs (108 to 111 atoms): 45 to 61 s each on 16 vCPUs (AMD EPYC).", "searches for saddles and their ends with a learned potential, and not DFT (111 atoms): 22 s on one shared H100.", "rev-vdW-DF2 force constants of an adsorbate by finite differences in our DFT code (111 atoms): 443 s on 16 vCPUs (AMD EPYC)."]}